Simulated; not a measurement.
{"material": "amorphous Al₂Hf₂O₇ on monolayer MoTe₂", "family": "amorphous insulators on monolayer channels", "design": {"channel": "MoTe2", "host": "Al", "guest": "Hf", "share": 0.5, "nitrogen": 0}, "what": "one periodic stack of amorphous Al₂Hf₂O₇ and monolayer MoTe₂, with two interfaces", "formula": "Al28Hf28Mo12H8O102Te24", "method": "A stack is periodic, with one perfect trigonal prismatic sheet of 12 formula units between the two faces of a film of the insulator. The film was melted and quenched alone by the learned potential PET-MAD, with every mass set to 25 u, and four hydrogens on each face, which extra anions balance (two H₂O in an oxide). Restraints kept it within 21 Å, the anions apart, and each hydrogen on an anion near its face. That potential, with D3's dispersion, laid the sheet on the film and set the stack's height. Then r²SCAN+rVV10 relaxed its atoms for up to about eight steps at Γ, and r²SCAN at one other k-point lined up the sheet and the film's middle by the potentials at their atoms. The insulator's edges are medians over 6 cells of the glass alone, which PET-MAD quenched and r²SCAN relaxed. They are from PBE0 with 1/ε∞ of exact exchange, in one snapshot of PET-MAD's zero-point and 300 K vibrations. The sheet is cut from the 2H crystal, as r²SCAN+rVV10 relaxes that. Its edges are the free sheet's in HSE06, each moved as spin–orbit coupling moves r²SCAN's. The code is our DFT code, but for the crystal, the spin–orbit shifts and the glass's ε∞, which are VASP's.", "check_against_measurements": {"summary": "This method failed its check, against 20 barriers for holes by photoemission on MoS₂ and WS₂ of one or more layers. A change of insulator was 1.31 eV off (root mean square), where 0.5 was allowed and predicting no change gives 1.28. The values were 1.0 eV off, and the worst, one each of TiO₂ and ZnO, 2.5 eV. Three changes of channel on silica were 0.95 eV off, against 0.57. Six conduction edges by internal photoemission were from 0.4 eV too low to 1.4 eV too high. These figures are from before hydrogen was tethered to the anions in the melt. The channel's gap, which the barrier for electrons subtracts, is unchecked, as are the density, the permittivity and the bonds.", "properties": {}}, "caveats": ["The barriers rest on the dipoles of the film's faces, which the potential and the assumed amount of hydrogen set, and the standard errors leave that out. The potential feels no long-range field, and nothing keeps a film unpolarised. So a stack's barriers are for the film's middle, between faces whose own can differ by 2 eV. An insulator that is grown on a sheet may meet it quite differently, and its screening of the sheet's gap isn't included.", "A stack has a gap if r²SCAN gives it over 0.3 eV at its one k-point. The others are averaged in, and the mean is unsound if they are the majority.", "By our own rule, a cell is partly crystallised if its cations' strongest Bragg peak is over half a perfect crystal's. Glassy ones have 0.15 to 0.4 of it, and some lie between.", "The hybrid's gaps of these glasses can miss those of real films by about 2 eV either way. Silica's is 9.9 eV against a measured 8.9 (Afanas'ev and Stesmans, 2000).", "The quick quench leaves defects in some films, such as molecules of water, or silicon with under four anions."], "this_stack": {"electron_barrier_ev": 1.577, "hole_barrier_ev": 3.692, "r2scan_gap_at_one_k_point_ev": 1.53}, "mean_of_all_stacks": {"electron_barrier_ev": 1.76, "hole_barrier_ev": 3.509, "percent_with_a_gap": 100.0}, "partly_crystallised": false, "strongest_bragg_peak_of_the_cations": 0.166, "closest_pair_across_without_hydrogen": {"atoms": "Te–O", "angstrom": 3.12}, "hydrogens_on_no_anion": 0, "oxygens_with_two_or_more_hydrogens": 0, "quench_ps": 14.1, "structure_from_learned_potential": {"lattice_angstrom": [[12.271, 0.0, 0.0], [-6.135, 10.627, 0.0], [0.0, 0.0, 25.585]], "sites_fractional": [["Mo", 0.1659, 0.6534, 0.07], ["Te", 0.8342, 0.3208, 0.9996], ["Te", 0.8325, 0.3196, 0.1397], ["Mo", 0.3326, 0.9871, 0.069], ["Te", 0.0003, 0.6531, 0.999], ["Te", 0.9997, 0.6535, 0.1402], ["Mo", 0.1668, 0.154, 0.0699], ["Te", 0.8324, 0.8189, 0.0], ["Te", 0.8347, 0.8217, 0.1405], ["Mo", 0.3333, 0.4867, 0.0712], ["Te", 0.0002, 0.154, 0.9998], ["Te", 0.9998, 0.1536, 0.1399], ["Mo", 0.4988, 0.8193, 0.0701], ["Te", 0.1681, 0.4869, 1.0], ["Te", 0.166, 0.4875, 0.1407], ["Mo", 0.4991, 0.321, 0.0691], ["Te", 0.1656, 0.9865, 0.9991], ["Te", 0.1668, 0.9867, 0.1396], ["Mo", 0.6672, 0.6538, 0.0715], ["Te", 0.3322, 0.3211, 0.9996], ["Te", 0.3336, 0.3196, 0.1407], ["Mo", 0.8336, 0.9871, 0.0697], ["Te", 0.501, 0.6514, 0.0018], ["Te", 0.4997, 0.6545, 0.1413], ["Mo", 0.6661, 0.1531, 0.0691], ["Te", 0.3322, 0.8195, 0.9999], ["Te", 0.3326, 0.8212, 0.1396], ["Mo", 0.834, 0.4876, 0.0699], ["Te", 0.5001, 0.1542, 0.9987], ["Te", 0.4987, 0.1542, 0.1383], ["Mo", 0.0, 0.8195, 0.0698], ["Te", 0.6675, 0.4888, 0.9999], ["Te", 0.6659, 0.4853, 0.1402], ["Mo", 0.0006, 0.3207, 0.0701], ["Te", 0.6656, 0.9852, 0.9993], ["Te", 0.6663, 0.9862, 0.1393], ["O", 0.1932, 0.7012, 0.3765], ["O", 0.4719, 0.7028, 0.7041], ["O", 0.333, 0.0114, 0.4426], ["O", 0.1418, 0.4776, 0.49], ["Al", 0.729, 0.7503, 0.492], ["Al", 0.9913, 0.2667, 0.3926], ["Hf", 0.5295, 0.2671, 0.758], ["Al", 0.5909, 0.9965, 0.3701], ["O", 0.118, 0.075, 0.7985], ["O", 0.8355, 0.0818, 0.6511], ["O", 0.1926, 0.8066, 0.8803], ["O", 0.8344, 0.3051, 0.6642], ["O", 0.2643, 0.609, 0.3051], ["O", 0.1826, 0.0119, 0.5504], ["O", 0.6564, 0.8118, 0.5334], ["O", 0.8638, 0.3124, 0.7587], ["Hf", 0.3335, 0.5022, 0.3352], ["O", 0.4722, 0.0182, 0.5322], ["O", 0.8657, 0.0767, 0.7531], ["O", 0.7099, 0.9894, 0.3399], ["Hf", 0.3722, 0.099, 0.375], ["Hf", 0.4503, 0.447, 0.5428], ["Al", 0.8018, 0.2231, 0.5448], ["Al", 0.5714, 0.7985, 0.7598], ["O", 0.835, 0.3016, 0.4845], ["O", 0.6843, 0.2456, 0.5789], ["Al", 0.1188, 0.5471, 0.3471], ["O", 0.8653, 0.7788, 0.5306], ["O", 0.2945, 0.9482, 0.3269], ["O", 0.9323, 0.734, 0.6299], ["O", 0.0747, 0.6029, 0.6533], ["Al", 0.5746, 0.9888, 0.4937], ["O", 0.782, 0.5669, 0.3284], ["Al", 0.4712, 0.6683, 0.8462], ["Hf", 0.1761, 0.4513, 0.8213], ["O", 0.3782, 0.4741, 0.6216], ["Hf", 0.1267, 0.3628, 0.5644], ["O", 0.2371, 0.5447, 0.681], ["O", 0.0435, 0.0043, 0.4479], ["O", 0.6242, 0.5505, 0.3924], ["O", 0.6961, 0.7569, 0.7404], ["O", 0.9454, 0.2345, 0.5599], ["O", 0.7309, 0.3673, 0.4185], ["O", 0.5864, 0.1285, 0.7378], ["O", 0.7071, 0.0529, 0.538], ["Hf", 0.014, 0.435, 0.7023], ["Al", 0.3558, 0.7402, 0.4272], ["Al", 0.1766, 0.2265, 0.3479], ["O", 0.5397, 0.1003, 0.3472], ["O", 0.1324, 0.8278, 0.7738], ["O", 0.4454, 0.8514, 0.3766], ["Al", 0.5421, 0.0999, 0.591], ["O", 0.4813, 0.5071, 0.3031], ["Hf", 0.6213, 0.4397, 0.4503], ["O", 0.4127, 0.7188, 0.792], ["O", 0.4175, 0.3126, 0.7941], ["O", 0.2595, 0.3503, 0.522], ["O", 0.8553, 0.2771, 0.3726], ["O", 0.6492, 0.2947, 0.8128], ["O", 0.9979, 0.5072, 0.3024], ["Hf", 0.2536, 0.4331, 0.4529], ["Hf", 0.4372, 0.0046, 0.6918], ["O", 0.1679, 0.9873, 0.663], ["O", 0.0732, 0.2798, 0.8438], ["Hf", 0.8116, 0.4377, 0.7875], ["Al", 0.4984, 0.3929, 0.6506], ["O", 0.2926, 0.3547, 0.3857], ["O", 0.9483, 0.9834, 0.6259], ["O", 0.3451, 0.2787, 0.6792], ["O", 0.5938, 0.3249, 0.6747], ["O", 0.6854, 0.3423, 0.3002], ["O", 0.6104, 0.5424, 0.6002], ["O", 0.1654, 0.5768, 0.871], ["Al", 0.0116, 0.1575, 0.6441], ["O", 0.5942, 0.0534, 0.6463], ["Al", 0.8533, 0.0196, 0.3625], ["Al", 0.0553, 0.9608, 0.3825], ["O", 0.9381, 0.5666, 0.8339], ["O", 0.4605, 0.3516, 0.4837], ["Al", 0.9371, 0.6081, 0.6599], ["Hf", 0.5819, 0.4336, 0.3296], ["Al", 0.6369, 0.5944, 0.7527], ["O", 0.3541, 0.5993, 0.406], ["O", 0.1003, 0.1739, 0.7032], ["O", 0.4789, 0.8257, 0.4792], ["O", 0.0231, 0.8042, 0.3806], ["Hf", 0.1613, 0.9877, 0.7464], ["O", 0.1784, 0.5422, 0.5785], ["O", 0.9335, 0.0133, 0.526], ["O", 0.9113, 0.5308, 0.7207], ["Al", 0.0225, 0.9244, 0.5118], ["O", 0.4998, 0.2975, 0.3839], ["Al", 0.1513, 0.6158, 0.5227], ["Al", 0.9797, 0.1011, 0.4669], ["O", 0.8565, 0.6242, 0.4372], ["Hf", 0.7919, 0.9629, 0.5796], ["O", 0.5449, 0.5266, 0.6956], ["O", 0.4445, 0.2166, 0.2875], ["O", 0.3575, 0.0809, 0.74], ["Al", 0.321, 0.6274, 0.7381], ["O", 0.1614, 0.5829, 0.7687], ["O", 0.0112, 0.1642, 0.3469], ["Hf", 0.1134, 0.6894, 0.8203], ["O", 0.8148, 0.4985, 0.6181], ["Hf", 0.5328, 0.6536, 0.6437], ["Hf", 0.3256, 0.8096, 0.3155], ["O", 0.3426, 0.4954, 0.8552], ["O", 0.0001, 0.5868, 0.5048], ["O", 0.1259, 0.4189, 0.374], ["O", 0.6296, 0.0732, 0.4347], ["Hf", 0.2738, 0.1437, 0.6139], ["O", 0.6239, 0.8188, 0.831], ["Hf", 0.0619, 0.7026, 0.4317], ["Hf", 0.2396, 0.3677, 0.6854], ["Hf", 0.7478, 0.1415, 0.7126], ["O", 0.6084, 0.1111, 0.2402], ["Al", 0.7517, 0.2316, 0.4262], ["O", 0.1548, 0.2175, 0.6046], ["O", 0.4012, 0.0727, 0.6236], ["Hf", 0.2701, 0.9215, 0.514], ["Al", 0.5749, 0.1865, 0.2889], ["O", 0.7056, 0.8214, 0.6352], ["Hf", 0.0382, 0.1737, 0.7793], ["O", 0.225, 0.3264, 0.2905], ["O", 0.6881, 0.4881, 0.7616], ["Al", 0.4869, 0.7293, 0.5294], ["O", 0.8655, 0.0947, 0.4245], ["Al", 0.4091, 0.4434, 0.8057], ["O", 0.3184, 0.4695, 0.7569], ["O", 0.449, 0.8664, 0.2605], ["Al", 0.0056, 0.8886, 0.652], ["O", 0.907, 0.9117, 0.3521], ["O", 0.1976, 0.0961, 0.36], ["O", 0.0682, 0.3337, 0.6469], ["O", 0.4404, 0.7238, 0.5953], ["O", 0.0939, 0.3516, 0.7475], ["Al", 0.8694, 0.4665, 0.4691], ["O", 0.6502, 0.9422, 0.7268], ["O", 0.7476, 0.4594, 0.5127], ["Hf", 0.2602, 0.6916, 0.6299], ["O", 0.9611, 0.8967, 0.7177], ["O", 0.0914, 0.8353, 0.4867], ["O", 0.414, 0.5771, 0.5052], ["O", 0.2375, 0.737, 0.471], ["O", 0.7528, 0.7954, 0.4289], ["Hf", 0.8089, 0.9205, 0.7028], ["O", 0.64, 0.5856, 0.5042], ["Al", 0.7247, 0.3411, 0.6373], ["O", 0.4186, 0.7124, 0.9021], ["O", 0.4353, 0.2989, 0.5888], ["Hf", 0.8174, 0.7125, 0.3817], ["O", 0.2291, 0.773, 0.5658], ["O", 0.0816, 0.2587, 0.449], ["O", 0.5482, 0.5892, 0.809], ["O", 0.9742, 0.5165, 0.4066], ["Hf", 0.7785, 0.597, 0.5626], ["Hf", 0.8473, 0.4412, 0.3427], ["O", 0.3335, 0.8196, 0.6884], ["H", 0.6934, 0.1511, 0.2276], ["H", 0.1589, 0.3135, 0.2667], ["H", 0.3827, 0.1883, 0.2601], ["H", 0.5169, 0.9467, 0.2476], ["H", 0.2453, 0.6277, 0.8898], ["H", 0.2076, 0.8908, 0.8763], ["H", 0.4448, 0.8001, 0.9046], ["H", 0.6377, 0.8953, 0.8473]]}, "structure_after_r2scan": {"lattice_angstrom": [[12.271, 0.0, 0.0], [-6.135, 10.627, 0.0], [0.0, 0.0, 25.585]], "sites_fractional": [["Mo", 0.128, 0.6012, 0.0719], ["Te", 0.7973, 0.2708, 0.0016], ["Te", 0.7992, 0.2714, 0.1397], ["Mo", 0.2947, 0.9364, 0.0717], ["Te", 0.9636, 0.6037, 0.0009], ["Te", 0.9631, 0.6035, 0.1425], ["Mo", 0.1293, 0.1023, 0.0716], ["Te", 0.7957, 0.7684, 0.0022], ["Te", 0.7976, 0.7708, 0.1422], ["Mo", 0.2972, 0.4373, 0.0723], ["Te", 0.9638, 0.1027, 0.0007], ["Te", 0.9637, 0.1036, 0.1418], ["Mo", 0.4635, 0.7685, 0.0723], ["Te", 0.132, 0.4375, 0.0007], ["Te", 0.1299, 0.4359, 0.1425], ["Mo", 0.4641, 0.2705, 0.0716], ["Te", 0.1293, 0.9365, 0.001], ["Te", 0.1296, 0.9366, 0.1425], ["Mo", 0.6294, 0.6016, 0.0732], ["Te", 0.2968, 0.2706, 0.0016], ["Te", 0.2966, 0.2693, 0.1418], ["Mo", 0.7972, 0.9374, 0.0715], ["Te", 0.4647, 0.6023, 0.0023], ["Te", 0.463, 0.603, 0.1435], ["Mo", 0.6288, 0.1022, 0.0715], ["Te", 0.296, 0.7691, 0.0027], ["Te", 0.2949, 0.7688, 0.1419], ["Mo", 0.7968, 0.439, 0.0716], ["Te", 0.4622, 0.1028, 0.0012], ["Te", 0.4614, 0.1025, 0.1412], ["Mo", 0.9643, 0.7699, 0.0719], ["Te", 0.6299, 0.4377, 0.0013], ["Te", 0.6299, 0.4351, 0.1432], ["Mo", 0.9664, 0.2703, 0.071], ["Te", 0.629, 0.9354, 0.0014], ["Te", 0.6304, 0.9364, 0.1417], ["O", 0.1845, 0.7066, 0.3712], ["O", 0.4862, 0.7295, 0.7042], ["O", 0.3345, 0.0196, 0.439], ["O", 0.1465, 0.4832, 0.4897], ["Al", 0.7387, 0.7612, 0.4932], ["Al", 0.9966, 0.2759, 0.3927], ["Hf", 0.5305, 0.2708, 0.7518], ["Al", 0.5918, 0.0041, 0.3678], ["O", 0.1423, 0.0914, 0.7971], ["O", 0.8489, 0.1019, 0.6577], ["O", 0.1886, 0.8182, 0.883], ["O", 0.8482, 0.3212, 0.6673], ["O", 0.2683, 0.6168, 0.3039], ["O", 0.1904, 0.0211, 0.5487], ["O", 0.6672, 0.8215, 0.5361], ["O", 0.8868, 0.335, 0.7627], ["Hf", 0.338, 0.5109, 0.3334], ["O", 0.4771, 0.0356, 0.5274], ["O", 0.885, 0.0911, 0.7594], ["O", 0.7124, 0.9964, 0.3395], ["Hf", 0.3748, 0.1079, 0.3715], ["Hf", 0.4598, 0.4594, 0.5424], ["Al", 0.8073, 0.2316, 0.5456], ["Al", 0.5814, 0.8162, 0.7617], ["O", 0.8398, 0.3095, 0.4851], ["O", 0.6911, 0.248, 0.5838], ["Al", 0.1216, 0.5532, 0.3435], ["O", 0.8761, 0.7866, 0.5296], ["O", 0.2953, 0.9554, 0.3251], ["O", 0.9403, 0.7479, 0.6305], ["O", 0.0864, 0.6186, 0.6516], ["Al", 0.5805, 0.0011, 0.4922], ["O", 0.787, 0.5749, 0.329], ["Al", 0.4774, 0.6786, 0.847], ["Hf", 0.1962, 0.4695, 0.8167], ["O", 0.3923, 0.4862, 0.6232], ["Hf", 0.1323, 0.3696, 0.564], ["O", 0.2548, 0.5646, 0.6829], ["O", 0.0476, 0.0119, 0.447], ["O", 0.6275, 0.5595, 0.3913], ["O", 0.7045, 0.7743, 0.7417], ["O", 0.9475, 0.2362, 0.5632], ["O", 0.7336, 0.3732, 0.4185], ["O", 0.6087, 0.1496, 0.7215], ["O", 0.7128, 0.0632, 0.5359], ["Hf", 0.0342, 0.4583, 0.7027], ["Al", 0.3703, 0.7502, 0.4285], ["Al", 0.1795, 0.2345, 0.3455], ["O", 0.5416, 0.1087, 0.3456], ["O", 0.1422, 0.8371, 0.7737], ["O", 0.4457, 0.8596, 0.3771], ["Al", 0.5432, 0.1028, 0.5885], ["O", 0.486, 0.5166, 0.302], ["Hf", 0.627, 0.4498, 0.4489], ["O", 0.4166, 0.7279, 0.7916], ["O", 0.4396, 0.3211, 0.799], ["O", 0.2687, 0.3639, 0.5223], ["O", 0.8598, 0.2846, 0.3727], ["O", 0.6594, 0.2979, 0.8017], ["O", 0.9972, 0.5089, 0.3006], ["Hf", 0.26, 0.441, 0.4521], ["Hf", 0.4569, 0.0051, 0.6881], ["O", 0.1759, 0.999, 0.6623], ["O", 0.0952, 0.3002, 0.8418], ["Hf", 0.8205, 0.4561, 0.7857], ["Al", 0.5098, 0.4128, 0.6492], ["O", 0.2944, 0.3623, 0.384], ["O", 0.9557, 0.9998, 0.6262], ["O", 0.3604, 0.2906, 0.6802], ["O", 0.6082, 0.3491, 0.6739], ["O", 0.6871, 0.3499, 0.2991], ["O", 0.6218, 0.555, 0.6006], ["O", 0.1842, 0.5964, 0.8671], ["Al", 0.0239, 0.1745, 0.6445], ["O", 0.5673, 0.0075, 0.6317], ["Al", 0.8565, 0.0289, 0.3618], ["Al", 0.0583, 0.9692, 0.3812], ["O", 0.9418, 0.5793, 0.8352], ["O", 0.4666, 0.3632, 0.4829], ["Al", 0.947, 0.6218, 0.6589], ["Hf", 0.5871, 0.443, 0.3278], ["Al", 0.645, 0.6117, 0.7539], ["O", 0.3598, 0.6076, 0.4054], ["O", 0.1155, 0.1911, 0.7022], ["O", 0.4886, 0.8371, 0.4805], ["O", 0.0247, 0.8126, 0.3802], ["Hf", 0.1774, 0.9975, 0.7457], ["O", 0.185, 0.5518, 0.5774], ["O", 0.9359, 0.0185, 0.5256], ["O", 0.9217, 0.5451, 0.7193], ["Al", 0.0296, 0.9326, 0.5109], ["O", 0.5039, 0.3083, 0.382], ["Al", 0.1577, 0.6235, 0.52], ["Al", 0.9831, 0.1074, 0.4666], ["O", 0.8576, 0.6312, 0.4371], ["Hf", 0.7988, 0.9789, 0.5813], ["O", 0.5529, 0.5437, 0.6966], ["O", 0.4455, 0.2206, 0.286], ["O", 0.3731, 0.0843, 0.7378], ["Al", 0.3269, 0.6854, 0.7328], ["O", 0.1659, 0.6012, 0.766], ["O", 0.0149, 0.1729, 0.347], ["Hf", 0.1173, 0.7008, 0.8235], ["O", 0.8287, 0.5091, 0.6162], ["Hf", 0.5447, 0.6724, 0.6462], ["Hf", 0.3271, 0.817, 0.3147], ["O", 0.3552, 0.5087, 0.8567], ["O", 0.0054, 0.5949, 0.5043], ["O", 0.1291, 0.4282, 0.3739], ["O", 0.6329, 0.0817, 0.4327], ["Hf", 0.2856, 0.1588, 0.6157], ["O", 0.6287, 0.83, 0.8318], ["Hf", 0.0649, 0.7089, 0.4292], ["Hf", 0.257, 0.3863, 0.6879], ["Hf", 0.781, 0.1713, 0.7212], ["O", 0.6223, 0.1183, 0.2424], ["Al", 0.7566, 0.2393, 0.4262], ["O", 0.1628, 0.2268, 0.6029], ["O", 0.4135, 0.0886, 0.626], ["Hf", 0.2756, 0.9342, 0.5107], ["Al", 0.5785, 0.1936, 0.2868], ["O", 0.7158, 0.8407, 0.6377], ["Hf", 0.0623, 0.1909, 0.7797], ["O", 0.2295, 0.336, 0.2895], ["O", 0.7064, 0.5156, 0.7622], ["Al", 0.4983, 0.7405, 0.53], ["O", 0.8697, 0.103, 0.4243], ["Al", 0.4222, 0.4473, 0.811], ["O", 0.32, 0.4447, 0.7616], ["O", 0.4638, 0.8823, 0.2662], ["Al", 0.0127, 0.9037, 0.6522], ["O", 0.9092, 0.9202, 0.3515], ["O", 0.1995, 0.104, 0.3578], ["O", 0.0851, 0.3524, 0.6461], ["O", 0.446, 0.7293, 0.5951], ["O", 0.1045, 0.3671, 0.7452], ["Al", 0.8733, 0.475, 0.4685], ["O", 0.6629, 0.9661, 0.7321], ["O", 0.7512, 0.4651, 0.5124], ["Hf", 0.2683, 0.7011, 0.6253], ["O", 0.9712, 0.9131, 0.7181], ["O", 0.0977, 0.8431, 0.4847], ["O", 0.4235, 0.5898, 0.5043], ["O", 0.243, 0.7415, 0.4671], ["O", 0.7563, 0.8027, 0.4297], ["Hf", 0.8205, 0.9385, 0.7063], ["O", 0.6485, 0.5961, 0.5043], ["Al", 0.7365, 0.3536, 0.6394], ["O", 0.4264, 0.7256, 0.9025], ["O", 0.4437, 0.312, 0.5882], ["Hf", 0.8202, 0.7211, 0.3814], ["O", 0.2414, 0.785, 0.5625], ["O", 0.0858, 0.2663, 0.4497], ["O", 0.5547, 0.601, 0.8093], ["O", 0.9735, 0.5223, 0.4066], ["Hf", 0.7878, 0.6055, 0.5619], ["Hf", 0.8489, 0.4462, 0.3416], ["O", 0.3318, 0.8149, 0.6939], ["H", 0.7029, 0.1631, 0.2254], ["H", 0.185, 0.3239, 0.257], ["H", 0.3859, 0.1948, 0.2577], ["H", 0.5357, 0.9564, 0.251], ["H", 0.26, 0.643, 0.8892], ["H", 0.1993, 0.9013, 0.8842], ["H", 0.446, 0.8118, 0.9033], ["H", 0.6533, 0.9064, 0.8507]]}, "definitions": "The barrier for holes is the channel's valence edge less the insulator's, and that for electrons is the insulator's conduction edge less the channel's. By our own rule, the glass's valence edge passes over one filled level for every 20 anions, which in oxides usually puts it 0.2 to 0.7 eV under the highest, and with nitrogen can put it further. Its conduction edge passes over up to as many empty levels that are spread over fewer than ten atoms.", "run_times": ["r²SCAN and HSE06 on the channel in our DFT code, 2 runs (3 to 12 atoms): 17 to 235 s each on 16 vCPUs (AMD EPYC, Intel Xeon).", "melt, quench and vibrations of the glass with PET-MAD, 6 runs (110 atoms): 1,183 to 3,055 s each on 4 vCPUs (AMD EPYC, Intel Xeon).", "r²SCAN relaxation of the glass in our DFT code, 6 runs (110 atoms): 103 to 421 s each on 16 vCPUs (AMD EPYC, Intel Xeon).", "levels of the glass in our DFT code, once with HSE06 and twice with dielectric-dependent PBE0, 6 runs (110 atoms): 289 to 497 s each on 16 vCPUs (AMD EPYC).", "melt and quench of the film with PET-MAD, 16 runs (166 atoms): 999 to 2,696 s each on 4 vCPUs (AMD EPYC, Intel Xeon).", "relaxation of the sheet on the film with PET-MAD and D3, 16 runs (202 atoms): 389 to 1,817 s each on 4 vCPUs (AMD EPYC, Intel Xeon).", "r²SCAN+rVV10 relaxation of the stack in our DFT code, 16 runs (202 atoms): 135 to 577 s each on 16 vCPUs (AMD EPYC, Intel Xeon)."]}